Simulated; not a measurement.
{"formula": "Ba6Al4(B6O13)(B6O14)(BO3)2", "space_group": "P-1", "property": "formation and cohesive energy", "units": {"formation energy": "eV per atom", "cohesive energy": "eV per atom"}, "notes": ["These energies are for 0 K, without zero-point motion, and without spin–orbit coupling unless their method names it.", "The starting structure is a measured one from the Crystallography Open Database, with 114 atoms in the primitive cell.", "A method without structure_from relaxed the crystal itself. Its time sums all of its runs on this crystal, with any search of magnetic orders. A method with structure_from starts from that ground state, whose runs its time leaves out, and so does one with relaxed_again_from, which then relaxes the crystal by its own method. Runs on elements and free atoms, which many crystals share, are mostly left out too. Machines differ, so like runs' times can differ severalfold. K-points are counted before symmetry."], "calculated": {"the local density approximation": [{"method": "LDA", "program": "our DFT code", "notes": ["Its PAW files were made for PBE, and in tests two programs' LDA formation energies typically differed by 0.01 eV per atom, and by 0.02 in oxides."], "values": {"formation energy": -3.056}, "vCPU_hours": 1.4, "longest_run": "Our DFT code, LDA single point with band energies (114 atoms, 8 k-points, bands at 40 k-points): 1.9 min on 16 vCPUs (AMD EPYC)"}], "GGAs": [{"method": "BLYP", "program": "our DFT code", "values": {"formation energy": -2.896}, "vCPU_hours": 1.5, "longest_run": "Our DFT code, BLYP single point with band energies (114 atoms, 8 k-points, bands at 34 k-points): 2.4 min on 16 vCPUs (Intel Xeon)"}, {"method": "PBE", "program": "VASP 6.6.1", "values": {"formation energy": -2.745}}, {"method": "PBE", "program": "our DFT code", "values": {"formation energy": -2.745}, "vCPU_hours": 1.2, "longest_run": "Our DFT code, PBE single point with band energies (114 atoms, 8 k-points, bands at 42 k-points): 66 s on 16 vCPUs (AMD EPYC)"}, {"method": "PBEsol", "program": "our DFT code", "values": {"formation energy": -2.806}, "vCPU_hours": 1.3, "longest_run": "Our DFT code, PBEsol single point with band energies (114 atoms, 8 k-points, bands at 42 k-points): 1.8 min on 16 vCPUs (AMD EPYC)"}, {"method": "PBEsol", "program": "VASP 6.6.1", "values": {"formation energy": -2.809}}, {"method": "revPBE", "program": "our DFT code", "values": {"formation energy": -2.617}, "vCPU_hours": 1.4, "longest_run": "Our DFT code, revPBE relaxation (114 atoms, 8 k-points, 10 steps): 86 s on 16 vCPUs (AMD EPYC)"}, {"method": "RPBE", "program": "our DFT code", "values": {"formation energy": -2.61}, "vCPU_hours": 1.1, "longest_run": "Our DFT code, RPBE single point with band energies (114 atoms, 8 k-points, bands at 34 k-points): 54 s on 16 vCPUs (AMD EPYC)"}], "GGAs with dispersion forces": [{"method": "BEEF-vdW", "program": "VASP 6.6.1", "values": {"formation energy": -2.771}}, {"method": "optB86b-vdW", "program": "VASP 6.6.1", "values": {"formation energy": -2.89}}, {"method": "optB88-vdW", "program": "VASP 6.6.1", "values": {"formation energy": -2.979}}, {"method": "PBE+D3", "program": "our DFT code", "values": {"formation energy": -2.783}, "vCPU_hours": 1.2, "longest_run": "Our DFT code, PBE+D3 single point with band energies (114 atoms, 8 k-points, bands at 42 k-points): 94 s on 16 vCPUs (AMD EPYC)"}, {"method": "rev-vdW-DF2", "program": "VASP 6.6.1", "values": {"formation energy": -2.885}}, {"method": "revPBE+D3", "program": "our DFT code", "values": {"formation energy": -2.688}, "vCPU_hours": 1.4, "longest_run": "Our DFT code, revPBE+D3 single point (114 atoms, 8 k-points, spin-polarised): 1.8 min on 16 vCPUs (AMD EPYC)"}, {"method": "rVV10", "program": "VASP 6.6.1", "values": {"formation energy": -2.89}}, {"method": "vdW-DF-cx", "program": "VASP 6.6.1", "values": {"formation energy": -2.835}}, {"method": "vdW-DF2", "program": "VASP 6.6.1", "values": {"formation energy": -3.021}}, {"method": "vdW-DF3-opt2", "program": "VASP 6.6.1", "values": {"formation energy": -2.913}}], "meta-GGAs": [{"method": "LAK", "program": "VASP 6.6.1", "values": {"formation energy": -2.945}}, {"method": "MS2", "program": "VASP 6.6.1", "values": {"formation energy": -2.818}}, {"method": "r²SCAN", "program": "our DFT code", "values": {"formation energy": -2.962, "cohesive energy": 6.59}, "vCPU_hours": 1.6, "longest_run": "Our DFT code, r²SCAN single point (114 atoms, 32 k-points): 92 s on 16 vCPUs (AMD EPYC)"}, {"method": "r²SCAN", "program": "VASP 6.6.1", "values": {"formation energy": -2.96, "cohesive energy": 6.56}}, {"method": "r²SCAN+D3", "program": "our DFT code", "values": {"formation energy": -2.982}, "vCPU_hours": 1.9, "longest_run": "Our DFT code, r²SCAN+D3 single point with band energies (114 atoms, 8 k-points, bands at 42 k-points): 1.8 min on 16 vCPUs (AMD EPYC)"}, {"method": "r²SCAN+D4", "program": "our DFT code", "values": {"formation energy": -2.985}, "vCPU_hours": 1.8, "longest_run": "Our DFT code, r²SCAN+D4 single point with band energies (114 atoms, 8 k-points, bands at 42 k-points): 2.0 min on 16 vCPUs (AMD EPYC)"}, {"method": "r²SCAN+rVV10", "program": "our DFT code", "values": {"formation energy": -2.998, "cohesive energy": 6.69}, "vCPU_hours": 1.5, "longest_run": "Our DFT code, r²SCAN+rVV10 single point with band energies (114 atoms, 8 k-points, bands at 42 k-points): 93 s on 16 vCPUs (AMD EPYC)"}, {"method": "SCAN", "program": "VASP 6.6.1", "values": {"formation energy": -2.994}}], "hybrid functionals": [{"method": "B3LYP", "program": "our DFT code", "values": {"formation energy": -3.032}, "vCPU_hours": 3.3, "longest_run": "Our DFT code, B3LYP relaxation (114 atoms, 3 k-points, 8 steps): 2.0 min on 32 vCPUs (AMD EPYC)"}, {"method": "HSE06", "program": "our DFT code", "values": {"formation energy": -2.865}, "vCPU_hours": 5.0, "longest_run": "Our DFT code, r²SCAN single point (114 atoms, 32 k-points): 4.5 min on 16 vCPUs (Intel Xeon)"}, {"method": "HSE06+D3", "program": "our DFT code", "values": {"formation energy": -2.908}, "vCPU_hours": 3.4, "longest_run": "Our DFT code, HSE06+D3 relaxation (114 atoms, 3 k-points, 14 steps): 2.4 min on 32 vCPUs (AMD EPYC)"}, {"method": "HSEsol", "program": "our DFT code", "values": {"formation energy": -2.929}, "vCPU_hours": 30, "longest_run": "Our DFT code, HSEsol relaxation (114 atoms, 3 k-points, 10 steps): 50 min on 32 vCPUs (AMD EPYC)"}, {"method": "PBE0", "program": "our DFT code", "values": {"formation energy": -2.874}, "vCPU_hours": 3.7, "longest_run": "Our DFT code, PBE0 relaxation (114 atoms, 3 k-points, 8 steps): 2.7 min on 32 vCPUs (Intel Xeon)"}, {"method": "r²SCAN0", "program": "our DFT code", "values": {"formation energy": -3.021}, "vCPU_hours": 5.9, "longest_run": "Our DFT code, r²SCAN0 relaxation (114 atoms, 3 k-points, 9 steps): 6.5 min on 32 vCPUs (Intel Xeon)"}, {"method": "r²SCANh", "program": "our DFT code", "values": {"formation energy": -2.987}, "vCPU_hours": 2.8, "longest_run": "Our DFT code, r²SCAN single point (114 atoms, 32 k-points): 92 s on 16 vCPUs (AMD EPYC)"}]}, "without_a_value": [{"methods": ["HSE06 in VASP"], "why": "It gave no result. The cell is over our size limit for HSE06 in VASP, which counts its volume, electrons and k-points."}, {"methods": ["AM05 in VASP"], "why": "It ran, and gave no value of this that we count. Its report says: Elemental O couldn't be calculated in AM05, so there is no formation energy."}, {"methods": ["r²SCAN in ABINIT"], "why": "It gave no result. Our own script stopped ABINIT's run of band energies, because its log had been silent for 30 minutes. But ABINIT logs only the first k-point of such a run, so it was probably still working. That is listed as an error, though the stop was ours."}, {"methods": ["revTPSS in VASP"], "why": "It gave no result. It was stopped before it finished."}, {"methods": ["r²SCAN-L in VASP"], "why": "Our set-up doesn't run it."}, {"methods": ["OFR2 in VASP"], "why": "Our set-up doesn't run it."}]}